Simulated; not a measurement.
{"reaction": "SiMe(NMe2)3 → Si(NMe2)3 + Me", "what": "Loss of Me from tris(dimethylamino)(methyl)silane as a radical, in the gas", "ligands": {"Me": "methyl", "NMe2": "dimethylamido"}, "about": "Each species is calculated as one uncharged molecule in vacuum, in its lowest form found, whatever its form in a real solid, liquid or vapour. Molecules are chosen to fill series, and some have never been made.", "series": ["Loss of Me from MMe(NMe2)3 as a radical, in the gas", "Loss of X from Si(NMe2)3X as a radical, in the gas", "Loss of Me from SiMeZ3 as a radical, in the gas", "Loss of Me from SiMeₙ(NMe2)₄₋ₙ as a radical, in the gas"], "method": {"program": "The DFT code, in Gaussian basis sets, with all electrons and scalar relativity (X2C).", "structures": "Shapes, conformers and spins were searched with the learned potential OrbMol-v2. The lowest few of each spin were then relaxed in PBE0-D3(BJ), which also gave the harmonic vibrations. That used x2c-TZVPPall on C and H, and the energies' basis on other atoms.", "energies": "Single points on those structures, each with a search for lower electronic states, in x2c-TZVPPall (quadruple zeta from K on) with added diffuse functions, and with no counterpoise correction. Open shells are unrestricted, and so is a singlet where that lowers it. Each species has the spin that is lowest in ωB97M-V, which is the main method. ωB97M(2) is a double hybrid.", "CCSD(T)": "On restricted Hartree–Fock orbitals, in x2c-TZVPPall, plus MP2's change on going to x2c-QZVPPall with added diffuse functions. Hf to Hg instead have cc-pwCVTZ-PP and cc-pwCVQZ-PP, with core potentials. The valence is correlated, with any shells just under it, and the rest is frozen. It isn't extrapolated to a complete basis.", "thermal_terms": "An ideal gas at 1 bar, of rigid rotors with PBE0-D3(BJ)'s unscaled harmonic vibrations. The entropy of modes under about 100 cm⁻¹ is damped by Grimme's formula. Only one conformer counts, so entropies and free energies of floppy molecules are rough. All the methods share these terms, and the spin–orbit shift.", "charges_and_bond_orders": "Intrinsic charges and spin populations come from the DFT code's own form of intrinsic atomic orbitals, and bond orders are Wiberg–Mayer indices in similar orbitals.", "spin_orbit_coupling": "Only degenerate radicals' first-order lowering is counted, from their PBE0 orbitals, or for a free atom from the DFT code's built-in PBE atom."}, "check_against_measurements": "On 36 measured main-group bond enthalpies (nearly all to H, halogens or alkyls, and none of them to Ga or In), ωB97M-V is off by a mean of 10 kJ/mol (3.1%), and passes the marks that were set beforehand. Its changes between like molecules are 18% off, and 40 of the 40 clear ones have the right sign. The other methods' mean errors are PBE0-D3(BJ) 4.7% on 39, r²SCAN-D4 5.4% on 39, ωB97M(2) 3.3%, CCSD(T) 3.3% on 38. Cases that the two ωB97M functionals were probably fitted to don't count for those.", "check_of_the_search": "Of 139 random reactions that were searched again, with 2.5 times the effort and other random starts, 0 of 263 species and 2 of 32 saddles came out over 4 kJ/mol lower. The largest fall in a barrier was 41 kJ/mol (13%). The reaction enthalpies moved by a mean of 0.1 kJ/mol (0.04%). That leaves out 1 whose repeat hadn't ended.", "products_less_reactants": {"enthalpy_at_298_K_kJ_per_mol": {"ωB97M-V": 397.6, "PBE0-D3(BJ)": 371.9, "r²SCAN-D4": 351.6, "ωB97M(2)": 393.0, "CCSD(T)": 385.3}, "agreement": "The 5 values agree on its sign. They span 46 kJ/mol, or 12% of ωB97M-V's.", "its_parts_kJ_per_mol": {"ωB97M-V electronic energy": 412.7, "spin–orbit shift": 0.0, "PBE0-D3(BJ) zero-point energy": -20.9, "heating to 298 K": 5.8}, "PBE0-D3(BJ)_entropy_at_298_K_J_per_mol_K": 177, "ωB97M-V_Gibbs_energy_at_1_bar_kJ_per_mol": {"298 K": 345, "500 K": 309, "700 K": 273}, "D3(BJ)_dispersion's_part_of_PBE0's_value_kJ_per_mol": 14.4}, "the_broken_bond_in_PBE0-D3(BJ)": {"ligand": "Me", "distances_Å": {"Si–C": 1.869}, "bond_order": 0.84, "relaxed_force_constant_N_per_m": 281, "ligand's_intrinsic_charge_e": -0.31, "ligand's_Bader_charge_e": -0.72, "electronic_energy_to_part_the_unrelaxed_fragments_kJ_per_mol": 429, "their_relaxation_afterwards_kJ_per_mol": {"the rest": -5, "the ligand": -37}}, "ceilings_on_the_rate": {"method": "A rough ceiling, as no path was searched: the equilibrium constant, times the rate at which the two products would rejoin if every collision of hard spheres 5 Å across did so, and at most kT/h. A barrier to rejoining, a change of spin or the need to line up makes the real rate lower, perhaps by powers of ten. It's the forward rate alone, in the high-pressure limit, so a small molecule at a reactor's pressure can be far slower, and a surface far faster. The rates aren't checked against measurements, and an error of 10 kJ/mol changes one 8-fold at 300 °C. The methods share their entropies, whose error can be tenfold too, and isn't in the spread.", "200 °C": {"log10_of_the_rate_per_s": {"ωB97M-V": -24.6, "PBE0-D3(BJ)": -21.7, "r²SCAN-D4": -19.5, "ωB97M(2)": -24.1, "CCSD(T)": -23.2}, "spread_across_methods_in_powers_of_ten": 5.1, "in_ωB97M-V": {"set_by": "the products' parting", "ΔH_kJ_per_mol": 398, "log10_of_the_prefactor_of_exp(−ΔH/RT)_per_s": 19.4}}, "300 °C": {"log10_of_the_rate_per_s": {"ωB97M-V": -17.0, "PBE0-D3(BJ)": -14.6, "r²SCAN-D4": -12.8, "ωB97M(2)": -16.5, "CCSD(T)": -15.8}, "spread_across_methods_in_powers_of_ten": 4.2, "in_ωB97M-V": {"set_by": "the products' parting", "ΔH_kJ_per_mol": 398, "log10_of_the_prefactor_of_exp(−ΔH/RT)_per_s": 19.3}}, "400 °C": {"log10_of_the_rate_per_s": {"ωB97M-V": -11.6, "PBE0-D3(BJ)": -9.6, "r²SCAN-D4": -8.0, "ωB97M(2)": -11.2, "CCSD(T)": -10.6}, "spread_across_methods_in_powers_of_ten": 3.6, "in_ωB97M-V": {"set_by": "the products' parting", "ΔH_kJ_per_mol": 397, "log10_of_the_prefactor_of_exp(−ΔH/RT)_per_s": 19.2}}}, "species": [{"species": "SiMe(NMe2)3", "name": "tris(dimethylamino)(methyl)silane", "formula": "C7H21N3Si", "spin": "singlet", "starts_relaxed": {"by the learned potential": 32, "by DFT, until clearly higher": 2}, "in_PBE0-D3(BJ)": {"bonds_to_the_centre": [{"ligand": "Me", "count": 1, "distances_Å": {"Si–C": 1.869}, "bond_order": 0.84, "relaxed_force_constant_N_per_m": 281, "ligand's_intrinsic_charge_e": -0.31}, {"ligand": "NMe2", "count": 3, "distances_Å": {"Si–N": 1.723}, "bond_order": 0.82, "relaxed_force_constant_N_per_m": 407, "ligand's_intrinsic_charge_e": -0.37}], "angles_degrees": {"C–Si–N": [109], "N–Si–N": [110]}, "centre's_charge_e": {"intrinsic": 1.43, "Bader": 3.09}, "dipole_moment_D": 0.22, "highest_filled_level_eV": -5.94, "orbital_gap_eV": 5.69, "zero_point_energy_kJ_per_mol": 749.2, "entropy_at_298_K_J_per_mol_K": 527, "strongest_harmonic_infrared_bands_[cm⁻¹,km/mol]": [[1021, 374], [1245, 217], [1329, 227], [2968, 517], [3012, 340]], "atoms_Å": "Si 0.000 0.000 0.000; C -1.646 -0.765 -0.445; H -1.889 -1.595 0.221; H -1.639 -1.151 -1.466; H -2.454 -0.035 -0.373; C 1.135 -2.482 0.464; N 1.240 -1.187 -0.154; C 2.567 -0.882 -0.616; H 1.418 -3.280 -0.235; H 1.787 -2.576 1.346; H 0.113 -2.674 0.792; H 2.907 -1.620 -1.354; H 3.305 -0.880 0.202; H 2.588 0.100 -1.088; C 0.233 1.178 -2.494; N 0.323 1.316 -1.065; C 0.996 2.517 -0.650; H -0.315 2.018 -2.941; H 1.224 1.145 -2.972; H -0.290 0.260 -2.764; H 2.033 2.564 -1.017; H 0.480 3.409 -1.027; H 1.024 2.579 0.438; C -1.119 1.420 2.097; N -0.058 0.571 1.625; C 1.069 0.518 2.518; H -0.792 2.462 2.226; H -1.501 1.077 3.067; H -1.954 1.424 1.395; H 1.527 1.507 2.671; H 0.772 0.143 3.506; H 1.835 -0.148 2.122"}}, {"species": "Si(NMe2)3", "name": "tris(dimethylamido)silicon", "formula": "C6H18N3Si", "spin": "doublet", "⟨S²⟩_in_ωB97M-V": 0.752, "starts_relaxed": {"by the learned potential": 32, "by DFT, until clearly higher": 1}, "in_PBE0-D3(BJ)": {"bonds_to_the_centre": [{"ligand": "NMe2", "count": 3, "distances_Å": {"Si–N": 1.728}, "bond_order": 0.89, "relaxed_force_constant_N_per_m": 370, "ligand's_intrinsic_charge_e": -0.33}], "angles_degrees": {"N–Si–N": [108, 110]}, "centre's_charge_e": {"intrinsic": 1.02, "Bader": 2.32}, "centre's_intrinsic_spin_population": 0.68, "dipole_moment_D": 0.96, "highest_filled_level_eV": -4.45, "orbital_gap_eV": 3.3, "zero_point_energy_kJ_per_mol": 650.1, "entropy_at_298_K_J_per_mol_K": 510, "strongest_harmonic_infrared_bands_[cm⁻¹,km/mol]": [[1016, 439], [1243, 182], [1325, 171], [2982, 630], [3016, 274]], "atoms_Å": "Si 0.000 0.000 0.000; C -2.294 -1.256 -1.024; N -1.234 -1.208 -0.052; C -1.082 -2.426 0.703; H -3.261 -1.434 -0.537; H -2.355 -0.309 -1.560; H -2.146 -2.060 -1.758; H -0.238 -2.343 1.391; H -0.901 -3.293 0.054; H -1.980 -2.638 1.297; C 0.064 0.941 -2.590; N -0.280 1.191 -1.214; C -0.769 2.521 -0.964; H -0.813 1.019 -3.247; H 0.477 -0.064 -2.700; H 0.816 1.653 -2.955; H -0.973 2.652 0.098; H -1.700 2.715 -1.516; H -0.042 3.284 -1.272; C 1.098 1.516 2.009; N -0.021 0.727 1.562; C -1.047 0.552 2.556; H 1.855 1.578 1.225; H 1.572 1.080 2.899; H 0.791 2.539 2.265; H -0.662 0.051 3.454; H -1.862 -0.047 2.151; H -1.459 1.520 2.874"}}, {"species": "Me", "name": "methyl radical", "formula": "CH3", "smiles": "[CH3]", "spin": "doublet", "⟨S²⟩_in_ωB97M-V": 0.753}], "run_times": ["search over shapes, conformers and spins, with the learned potential OrbMol-v2, 3 runs (4 to 32 atoms): 14 to 108 s each on 4 vCPUs (AMD EPYC).", "PBE0-D3(BJ) relaxations and vibrations, in the DFT code, 2 runs (28 to 32 atoms): 95 s each on 16 vCPUs (AMD EPYC).", "single points in four functionals, with PBE0's charges and bond orders, in the DFT code, 2 runs (28 to 32 atoms): 55 to 83 s each on 16 vCPUs (AMD EPYC).", "PBE0-D3(BJ) relaxations and vibrations, in the DFT code (4 atoms): 14 s on 4 vCPUs (Intel Xeon).", "single points in four functionals, with PBE0's charges and bond orders, in the DFT code (4 atoms): 15 s on 4 vCPUs (AMD EPYC).", "CCSD(T) in a triple-zeta basis, and MP2 in a quadruple-zeta one, in the DFT code, 2 runs (28 to 32 atoms): 44 to 60 s each on one H200.", "CCSD(T) in a triple-zeta basis, and MP2 in a quadruple-zeta one, in the DFT code (4 atoms): 4 s on 4 vCPUs (AMD EPYC).", "PBE0-D3(BJ) single points of the two unrelaxed fragments, in the DFT code (28 atoms): 7 s on 8 vCPUs (AMD EPYC)."]}